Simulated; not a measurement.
{"formula": "RbCa(CO3)F", "space_group": "P-62m", "property": "Raman spectrum", "method": {"name": "harmonic modes at Γ, from force constants, Born charges and Raman tensors by perturbation theory in r²SCAN, with Placzek's formula for a powder's areas at 532 nm and 300 K, off resonance", "program": "The DFT code, with our own scripts for the modes, their symmetries and their areas", "known_error": "In our tests on 40 insulators, half of 110 measured Raman lines were met within 1.4%, and nine in ten within 7%; the line of largest area was the one that is measured strongest in 8 of 10 crystals (whose spectra we took from memory), and no efficiency was set against a measured one."}, "notes": ["Strongest means of largest area. Widths aren't calculated, and a narrow line may stand taller.", "Only a few kinds of bond are examined in naming a mode's motion, so it may also stretch others.", "Stability away from Γ wasn't calculated.", "The remaining notes are on the crystal's structure and ground state.", "The gap in r²SCAN is typically 20 to 30% too narrow, by our tests."], "values": {"lines_allowed_by_symmetry": 26, "strongest_line_cm-1": 65, "strongest_line_percent_of_area": 31, "strongest_line_efficiency_1e-9_per_cm_per_sr": 36, "total_efficiency_1e-9_per_cm_per_sr": 120, "lines": [{"frequency_cm-1": 65, "symmetry": "E″", "area_percent_of_strongest": 100, "kinetic_energy_and_motion": "O 66%, Ca 19%; turns CO₃ groups"}, {"frequency_cm-1": 78, "symmetry": "E″", "area_percent_of_strongest": 2, "kinetic_energy_and_motion": "Rb 93%"}, {"frequency_cm-1": 79, "symmetry": "A1′", "area_percent_of_strongest": 3, "kinetic_energy_and_motion": "Rb 93%"}, {"frequency_cm-1": 79, "symmetry": "E′", "area_percent_of_strongest": 2, "kinetic_energy_and_motion": "Rb 91%"}, {"frequency_cm-1": 87, "symmetry": "E′", "area_percent_of_strongest": "<1", "kinetic_energy_and_motion": "Rb 60%, F 21%"}, {"frequency_cm-1": 110, "symmetry": "E′", "area_percent_of_strongest": "<1", "kinetic_energy_and_motion": "F 76%"}, {"frequency_cm-1": 113, "symmetry": "A1′", "area_percent_of_strongest": "<1", "kinetic_energy_and_motion": "F 84%"}, {"frequency_cm-1": 120, "symmetry": "E″", "area_percent_of_strongest": 52, "kinetic_energy_and_motion": "O 55%, Ca 32%; turns CO₃ groups"}, {"frequency_cm-1": 139, "symmetry": "E′", "area_percent_of_strongest": 4, "kinetic_energy_and_motion": "F 63%, O 16%"}, {"frequency_cm-1": 169, "symmetry": "E″", "area_percent_of_strongest": 62, "kinetic_energy_and_motion": "O 99%; turns CO₃ groups"}, {"frequency_cm-1": 185, "symmetry": "E″", "area_percent_of_strongest": 2, "kinetic_energy_and_motion": "O 73%, Ca 20%; turns CO₃ groups"}, {"frequency_cm-1": 192, "symmetry": "E′", "area_percent_of_strongest": 3, "kinetic_energy_and_motion": "O 35%, Ca 30%, F 24%"}, {"frequency_cm-1": 226, "symmetry": "E′", "area_percent_of_strongest": 2, "kinetic_energy_and_motion": "O 79%, C 21%; shifts CO₃ groups"}, {"frequency_cm-1": 237, "symmetry": "A1′", "area_percent_of_strongest": "<1", "kinetic_energy_and_motion": "O 44%, Ca 42%"}, {"frequency_cm-1": 259, "symmetry": "E′", "area_percent_of_strongest": "<1", "kinetic_energy_and_motion": "Ca 53%, O 40%"}, {"frequency_cm-1": 273, "symmetry": "E′", "area_percent_of_strongest": 9, "kinetic_energy_and_motion": "Ca 65%, O 29%"}, {"frequency_cm-1": 292, "symmetry": "A1′", "area_percent_of_strongest": "<1", "kinetic_energy_and_motion": "O 52%, Ca 47%"}, {"frequency_cm-1": 411, "symmetry": "E″", "area_percent_of_strongest": "<1", "kinetic_energy_and_motion": "F 71%, Ca 29%"}, {"frequency_cm-1": 701, "symmetry": "E′", "area_percent_of_strongest": 6, "kinetic_energy_and_motion": "O 89%; bends CO₃ groups"}, {"frequency_cm-1": 712, "symmetry": "E′", "area_percent_of_strongest": 7, "kinetic_energy_and_motion": "O 93%; bends CO₃ groups"}, {"frequency_cm-1": 722, "symmetry": "E′", "area_percent_of_strongest": 2, "kinetic_energy_and_motion": "O 94%; bends CO₃ groups"}, {"frequency_cm-1": 1068, "symmetry": "A1′", "area_percent_of_strongest": 38, "kinetic_energy_and_motion": "O 100%; stretches C–O symmetrically"}, {"frequency_cm-1": 1135, "symmetry": "A1′", "area_percent_of_strongest": 21, "kinetic_energy_and_motion": "O 100%; stretches C–O symmetrically"}, {"frequency_cm-1": 1441, "symmetry": "E′", "area_percent_of_strongest": 2, "kinetic_energy_and_motion": "C 74%, O 26%; stretches C–O antisymmetrically"}, {"frequency_cm-1": 1482, "symmetry": "E′", "area_percent_of_strongest": 2, "kinetic_energy_and_motion": "C 72%, O 28%; stretches C–O antisymmetrically"}, {"frequency_cm-1": 1498, "symmetry": "E′", "area_percent_of_strongest": 6, "kinetic_energy_and_motion": "C 72%, O 28%; stretches C–O antisymmetrically"}], "optical_modes_by_where_symmetry_allows_them": {"Raman": "6A1′ + 6E″", "infrared": "6A2″", "Raman and infrared": "14E′", "neither Raman nor infrared": "2A1″ + 6A2′"}, "mean_electronic_permittivity": 2.34}, "structure": {"cell": {"a": 9.163, "c": 4.433}, "sites": [["Rb", "3f", 0.2812, 0, 0], ["Ca", "3g", 0.6125, 0, 0.5], ["C", "1b", 0, 0, 0.5], ["C", "2d", "1/3", "2/3", 0.5], ["O", "3g", 0.8599, 0, 0.5], ["O", "6k", 0.2054, 0.516, 0.5], ["F", "3f", 0.6157, 0, 0]], "relaxed_in": "r²SCAN", "starting_structure": "a measured one from the Crystallography Open Database"}, "ground_state": {"method": "r²SCAN", "program": "dft", "energy_above_hull_meV_per_atom": 0, "magnetic_order": "none"}, "notes_on_the_results": {"notes": ["For the three strongest lines, the sites with at least 15% of the kinetic energy are: O1 (62%) and Ca (19%) in the E″ line at 65 cm⁻¹; O2 (98%) in the E″ line at 169 cm⁻¹; Ca (32%), O1 (28%) and O2 (27%) in the E″ line at 120 cm⁻¹. An element's sites are numbered in the structure's order.", "Polar modes are given at their transverse frequencies, with only the Raman area that is scattered within about 15 cm⁻¹ of those. Their longitudinal and oblique waves scatter at other frequencies, up to 1535 cm⁻¹, and are left out of the lines, the total and the shares."]}, "run_times": {"this_property": ["r²SCAN DFPT Γ-point phonons, permittivity and Born charges with their ground state (21 atoms, 45 k-points, further k-points of its own for the field's response): 40 s on 16 vCPUs (AMD EPYC).", "r²SCAN DFPT Raman tensors and χ⁽²⁾ with their ground state (21 atoms, 16 k-points, 45-point k-mesh for the density and further k-points of its own for the field's response): 58 s on 16 vCPUs (Intel Xeon).", "Together these used 26 vCPU-minutes."]}}